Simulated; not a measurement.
{"formula": "Cs2AlF6", "space_group": "Fm-3m", "property": "Bader charges", "method": {"name": "r²SCAN, with Bader's analysis of the density", "program": "our DFT code", "known_error": "In our tests on over 100 crystals, our DFT code's and VASP's mean charges of an element differed by 0.01 e in the median, and by about 0.3 e at most, in perchlorates, where our DFT code's match a calculation with all the electrons."}, "notes": ["A Bader charge is not an oxidation state: in a salt it's usually smaller, and in an alloy it also counts how the atoms share the space.", "Our own script averages the atoms' charges, and gives any maximum of the density on a bond between two like atoms of a non-metal or metalloid to those atoms.", "The remaining notes are on the crystal's structure and ground state.", "By the formula's charges, its anions' p bands have holes, which r²SCAN tends to spread too far. A real crystal would probably trap those, on single anions or between two, and so have a wider gap.", "r²SCAN can choose the wrong magnetic order, or give one to a crystal that really has none."], "caution": "The crystal's structure or ground state is in some doubt; see the notes after the results.", "values": {"mean_charges_e": {"Cs": 0.94, "Al": 2.63, "F": -0.75}, "mean_basin_volumes_Å3": {"Cs": 35.2, "Al": 2.9, "F": 16.1}}, "structure": {"cell": {"a": 8.967}, "sites": [["Cs", "8c", 0.25, 0.25, 0.25], ["Al", "4a", 0, 0, 0], ["F", "24e", 0.2004, 0, 0]], "relaxed_in": "r²SCAN", "starting_structure": "a calculated one from the Alexandria database"}, "ground_state": {"method": "r²SCAN", "program": "our DFT code", "energy_above_hull_meV_per_atom": 47, "magnetic_order": "ferromagnetic", "kind_of_order_is_decided_in_this_method": false}, "notes_on_the_results": {"notes": ["The basins leave out 6% of the cell, where the density is under 0.001 electrons per bohr³.", "The remaining notes are on the crystal's structure and ground state.", "The magnetic order is undecided, since the lowest states are too close to rank with confidence.", "A distortion to a lower symmetry strains the crystal by up to 0.9% and shifts atoms by up to 0.01 Å, which is averaged out in the structure that is given."]}, "run_times": {"this_property": ["Our DFT code, r²SCAN single point with Bader charges (18 atoms, 256 k-points, spin-polarised): 59 s on 16 vCPUs (Intel Xeon)."]}}